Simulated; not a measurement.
{"formula": "Ba2TeSe2", "space_group": "I4/mmm", "property": "point defect", "of": {"defect": "O on Se's site"}, "method": {"name": "r²SCAN+rVV10 supercell at one k-point, searched from several starting structures in PBEsol, corrected for its size, and set against HSE06's band edges", "program": "VASP 6.6.1, with our DFT code for the band edges and the permittivity, and pydefect 0.10.1 for the correction", "known_error": "This sort of defect wasn't checked systematically, but donors' levels deeper than 0.1 eV were 0.4 eV from measured ones on average, and anion vacancies' 0.6 eV, and localised holes were up to 0.8 eV too deep; formation energies were 0.5 eV off for Schottky and Frenkel pairs, nearly all in halides, and a like calculation of neutral oxygen vacancies was 0.8 eV off."}, "notes": ["Charges from +2 to −2 were calculated, in a supercell of 50 atoms whose images lie 11.0 Å apart. There, at one mean-value k-point, away from Γ, VASP relaxed 20 defect structures with PBEsol, and then, with r²SCAN+rVV10, the best at each charge that the defect held. A relaxation stops, often at its first step in the second functional, once it is predicted to gain under 4 meV more in the first or 8 meV in the second, and that gain is counted. One that runs out of steps may have up to 50 meV left. The size correction (after Kumagai and Oba) uses a static permittivity of 12 to 27 by axis.", "O₂ is taken as no richer than at 1000 K and 1 bar, and all else is at 0 K.", "The remaining notes are on the crystal's structure and ground state.", "The gap in r²SCAN+rVV10 is typically 20 to 30% too narrow, by our tests."], "caution": "Some of these results are doubtful; see the notes after them.", "structure": {"cell": {"a": 4.527, "c": 16.624}, "sites": [["Ba", "4e", 0, 0, 0.3676], ["Te", "2a", 0, 0, 0], ["Se", "4e", 0, 0, 0.1709]], "relaxed_in": "r²SCAN+rVV10", "starting_structure": "a calculated one from the Alexandria database"}, "values": {"host_band_gap_eV": 1.97, "stable_charges": [1, 0], "further_charges_may_be_stable": true, "transition_levels": [{"charges": "+1/0", "above_valence_band_eV": 0.01, "below_conduction_band_eV": 1.96}], "formation_energy_with_fermi_level_at_valence_band_top_eV": {"+2": 1.95, "+1": 1.24, "0": 1.25}, "formation_energy_with_fermi_level_in_mid_gap_eV": 1.25, "growth_for_these_energies": {"favours_the_defect": "most", "chemical_potentials_from_elements_at_0_K_eV": {"O": -2.14, "Se": -0.45}, "in_equilibrium_with": ["the phases into which the crystal would decompose, in its place", "elemental Te", "solid BaSe from the Materials Project", "solid BaTe₃ from the Materials Project", "solid BaTeO₃ from the Materials Project"]}, "unpaired_electrons": {"+1": 1, "0": 0}}, "ground_state": {"method": "r²SCAN+rVV10", "program": "our DFT code", "energy_above_hull_meV_per_atom": 30, "magnetic_order": "none"}, "notes_on_the_results": {"notes": ["Aligned by the mean electrostatic potential, HSE06's valence-band top lies 0.29 eV below r²SCAN+rVV10's, and its conduction-band bottom 0.19 eV above r²SCAN+rVV10's, whose gap is 1.49 eV with the supercell's settings. These values leave out spin–orbit coupling, which narrows the ground state's gap by 0.09 eV. Unless it is said below, a deep level stays put while those edges move, so its depth changes by that edge's shift.", "At the level (+1/0) the hole is localised on a pair of Te that were 4.56 Å apart, though it is at the point of spreading. Its energy is taken from the orbital that it empties, in the distorted cell with that orbital filled, since r²SCAN would spread it out, and moves with the valence-band top from r²SCAN to HSE06. In our tests holes that spread this far over their neighbours came out 0.2 to 0.3 eV too deep in a cell of the usual size.", "At a charge of 0, it has 1 Te at 2.28 Å and 3 Ba at 2.58 to 2.83 Å, where Se had 1 Te at 2.84 Å and 5 Ba at 3.27 Å (of which 2 Ba are now 3.52 Å away), and lies 0.4 Å off the site, and one Ba atom has moved 0.8 Å towards the defect's site. At a charge of −2, it has 3 Ba at 2.38 to 2.45 Å, where Se had 1 Te at 2.84 Å and 5 Ba at 3.27 Å (of which 2 Ba are now 4.22 to 4.26 Å away and 1 Te is now 3.41 Å away), and lies 1.1 Å off the site. At a charge of +1 the defect has the localised hole. It is shared by two Te, which close from 4.56 to 4.39 Å and hold 27% and 14% of its orbital.", "At a charge of +2 it or the atoms near it can rearrange, but the best such structure that was found misses being stable by 0.71 eV where it comes nearest: it has 1 Se at 1.84 Å and 2 Ba at 2.60 to 2.65 Å, where Se had 1 Te at 2.84 Å and 5 Ba at 3.27 Å (of which 3 Ba are now 3.98 to 5.34 Å away and 1 Te is now 3.90 Å away), and lies 2.1 Å off the site, and one Se atom has moved 0.9 Å towards the defect's site.", "These energies put the crystal 30 meV per atom above its competing phases of other formulas, so it is taken as level with them, which narrows the chemical potentials' range or fixes them.", "The following capture's numbers are only for information, and aren't settled, since the energy of one of its two charges isn't. At a charge of −2 the defect can capture a hole from the valence-band top, which frees 1.27 eV. The atoms then move, by 6.4 amu^½ Å in mass-weighted distance, and give 0.63 eV to phonons, so the emission peaks at 0.64 eV. Of that relaxation, 0.12 eV is the correction for the cell's size, mostly for the ions' polarisation beyond it. The motion and its forces are only those within the cell. By the forces that set off that motion, the phonons' mean energy is 16 meV, and so the Huang–Rhys factor is 39. That makes the band 0.24 eV wide at half its height in the cold, and 0.43 eV at 300 K. The two states' parabolas cross 0.16 eV up, which is the classical barrier to capture without light. Any error in HSE06's gap passes into these energies. This capture is at the level (−1/−2), 1.27 eV above the valence-band top and 0.69 eV below the conduction-band bottom. That isn't among the levels above, since the state at a charge of −1 misses being stable by 0.16 eV where it comes nearest. In that state, with one unpaired electron and 89% of the atoms' spin on one Te, one Se and one O, it has 3 Ba at 2.45 to 2.53 Å, where Se had 1 Te at 2.84 Å and 5 Ba at 3.27 Å (of which 2 Ba are now 3.91 Å away and 1 Te is now 3.15 Å away), and lies 0.8 Å off the site.", "At a charge of −2, but for the move of the conduction-band bottom to HSE06's, electrons are bound hardly more deeply than in the perfect crystal, if at all, and may lie on the host. So that charge isn't counted. Whether a charge more negative than 0 is stable isn't known, since that turns on an energy that this method can't give.", "These numbers aren't settled, and are only for information. With the Fermi level at the valence-band top, the formation energy came out at 2.85 eV at a charge of −1 and 4.12 eV at −2. Counted from the valence-band top, the runs put the level (0/−2) at 1.44 eV.", "At a charge of +1 the hole is no deeper than so loose a carrier can come out too deep, so it may not be localised at all. The level (+1/0) lies so near the valence-band top that the charge +1 may not be stable. An electron that might trap itself beside it wasn't sought. Only the nearest neighbours are listed, so longer bonds may be left out."]}, "run_times": {"this_property": ["Our DFT code, r²SCAN single point, 2 runs (5 atoms): 6 s (75 k-points) and 6 s (243 k-points) on 4 vCPUs (AMD EPYC).", "Our DFT code, r²SCAN single point with band energies, 3 runs (5 atoms, 75 k-points): from 7 s (bands at 16 k-points) to 11 s (bands at 56 k-points) on 4 vCPUs (AMD EPYC), summing to 25 s.", "Our DFT code, HSE06 single point with band energies (5 atoms, 75 k-points, bands at 5 k-points): 60 s on 16 vCPUs (Intel Xeon).", "Our DFT code, r²SCAN single point with band energies (5 atoms, 147 k-points, bands at 4 k-points): 6 s on 4 vCPUs (Intel Xeon).", "Our DFT code, r²SCAN DFPT Γ-point phonons, permittivity and Born charges with their ground state (5 atoms, 100 k-points, 600-point k-mesh for the density and further k-points of its own for the field's response): 98 s on 4 vCPUs (Intel Xeon).", "pydefect, finite-size charge corrections, 37 runs: 2 to 5 s each on 4 vCPUs (AMD EPYC), summing to 2.1 min.", "Its runs, timed or not, include those on the perfect crystal, and any on an element, but not those behind its hull of competing phases."]}}